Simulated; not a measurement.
{"formula": "AlCrCl6", "space_group": "C2", "property": "magnetic ground state among collinear orders", "method": {"name": "r²SCAN+U+rVV10 (U = 1 eV on Cr)", "program": "dft", "known_error": "On oxides and halides with a U in our tests, it told rightly whether a magnet has a net moment or is an antiferromagnet in 158 of 184, missed measured ordered moments by 0.3 μB on average, and gave an order to 10 of 11 that really have none. Its competing phases and elements may have used any of our builds. Put on one zero, their energies agreed within 0.13 meV per atom in nine of ten, but about one magnetic run in fifty ended in another state."}, "notes": ["The moments are spins alone, and a site's is that within a sphere whose radius is about 0.4 of its atom's shortest bond.", "In our tests on five chlorides and bromides, the gap in r²SCAN with a U was up to 1.5 eV too narrow."], "caution": "Some of these results are doubtful; see the notes after them.", "structure": {"cell": {"a": 5.953, "b": 10.305, "c": 6.102, "beta": 108.46}, "sites": [["Al", "2a", 0, 0, 0], ["Cr", "2a", 0, 0.3331, 0], ["Cl", "4c", 0.2183, 0.1646, 0.2312], ["Cl", "4c", 0.2456, 0.99, 0.7713], ["Cl", "4c", 0.251, 0.345, 0.771]], "relaxed_in": "r²SCAN+U+rVV10 (U = 1 eV on Cr)", "starting_structure": "a calculated one from the Open Quantum Materials Database"}, "values": {"magnetic_order": "ferromagnetic", "kind_of_order_is_decided_in_this_method": false, "net_moment_μB_per_formula_unit": 3.0, "magnetisation_T": 0.2, "site_moments_μB": {"Cr": 2.73}, "list_of_orders": [{"order": "parallel spins", "energy_meV_per_magnetic_atom": 0}, {"order": "spins opposed in none of the Cr–Cr pairs at 5.95 Å, all at 6.10 Å and all at 7.05 Å", "energy_meV_per_magnetic_atom": 0.0}, {"order": "spins opposed in 2/3 of the Cr–Cr pairs at 5.95 Å, none at 6.10 Å and all at 7.05 Å", "energy_meV_per_magnetic_atom": 0.1}, {"order": "spins opposed in 2/3 of the Cr–Cr pairs at 5.95 Å, all at 6.10 Å and all at 7.05 Å", "energy_meV_per_magnetic_atom": 0.2}]}, "ground_state": {"method": "r²SCAN+U+rVV10", "program": "dft", "energy_above_hull_meV_per_atom": 0}, "notes_on_the_results": {"notes": ["By their coarse meshes of k-points, the list's energies can be several meV off.", "The lowest orders that were compared lie within 1 meV per magnetic atom of each other, so in this method the crystal would order only below about 10 K, if at all, unless other pairs of spins couple more strongly.", "The magnetic order is undecided, since the lowest states are too close to rank with confidence. One of them has opposed spins and no net moment, and the values are for another.", "This is the lowest state found from seven collinear starts. The list's distances and energies, per Cr, are from rougher runs with fewer k-points, on the structure relaxed from parallel spins. With the full k-points, and relaxed only where that promised a gain, the best other state lies within 0.1 meV per Cr of it. The gap depends on the order: in r²SCAN+U+rVV10 and on the same k-points, another state, with opposed spins and no net moment, has a gap that is 0.16 eV wider. The list leaves out further states, from +0.3 up."]}}